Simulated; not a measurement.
{"formula": "Na2H2P2O7·6H2O", "space_group": "C2/c", "property": "refractive index and optical absorption", "method": {"name": "r²SCAN+rVV10 by independent particles, moved to HSE06's gap, without excitons, local fields, phonons or spin–orbit coupling", "program": "dft", "known_error": "In our tests on 54 crystals with direct gaps over 1.2 eV, it missed the refractive index measured below the gap by 3% on average, while Abbe numbers were about a quarter too high, and absorption near the edge was often only half the measured."}, "notes": ["Local fields would lower the index and the absorption most for light polarised perpendicular to its layers. In our tests on four layered semiconductors, that index less the one within the layers was 0.2 to 0.6 too high, so a large birefringence may be half the real one, and a small one many times too small or of the wrong sign.", "The onsets share the error of HSE06's gap. In our tests on 19 crystals other than halides to which it gave over 6 eV, HSE06 missed the measured gap, mostly an edge of absorption, by 0.65 eV on average, and was usually too narrow.", "The remaining notes are on the crystal's structure and ground state.", "The gap in r²SCAN+rVV10 is typically 20 to 30% too narrow, by our tests."], "values": {"refractive_index_at_long_wavelengths": 1.48, "electronic_permittivity": 2.2, "refractive_index_at_589_nm": 1.49, "refractive_index_at_589_nm_by_polarisation": {"along c": 1.48, "along b": 1.49, "perpendicular to the bc plane": 1.5}, "birefringence_at_long_wavelengths": 0.015, "birefringence_at_589_nm": 0.015, "abbe_number": 87, "onset_of_direct_absorption_at_1_per_μm_eV": 7.75, "onset_above_band_gap_eV": 0.44, "onset_of_direct_absorption_at_10_per_μm_eV": 8.9, "direct_absorption_at_589_nm_per_μm": 0, "efficiency_of_an_ideal_solar_cell_0.5_μm_thick_by_direct_absorption_percent": 0.0}, "measured": ["Measured on Na2H2P2O7(H2O)6 (monoclinic): refractive index 1.4645 (at 589 nm).", "Measured on Na2H2P2O7(H2O)6 (monoclinic): refractive index 1.4645 (single listed value).", "Measured on Na2H2P2O7(H2O)6 (phase not stated): refractive index 1.4645 (at 589 nm, anisotropic crystal)."], "structure": {"cell": {"a": 13.878, "b": 6.814, "c": 13.16, "beta": 117.34}, "sites": [["Na", "8f", 0.2369, 0.3805, 0.2306], ["H", "8f", -0.0029, 0.4873, 0.8861], ["H", "8f", 0.0304, 0.1866, 0.6564], ["H", "8f", 0.0564, 0.3312, 0.98], ["H", "8f", 0.1599, 0.3804, 0.8776], ["H", "8f", 0.1782, 0.2684, 0.5554], ["H", "8f", 0.2126, 0.123, 0.4024], ["H", "8f", 0.217, 0.0718, 0.0674], ["P", "8f", 0.003, 0.1314, 0.1394], ["O", "4e", 0, 0.2258, 0.25], ["O", "8f", 0.0379, 0.3638, 0.8997], ["O", "8f", 0.0622, 0.285, 0.1077], ["O", "8f", 0.074, 0.0586, 0.6848], ["O", "8f", 0.1107, 0.0826, 0.4477], ["O", "8f", 0.2223, 0.3834, 0.862], ["O", "8f", 0.2291, 0.3506, 0.618]], "relaxed_in": "r²SCAN+rVV10", "starting_structure": "a measured one from the Crystallography Open Database"}, "ground_state": {"method": "r²SCAN+rVV10", "program": "dft", "energy_above_hull_meV_per_atom": 3, "magnetic_order": "none"}, "notes_on_the_results": {"notes": ["Every transition is moved up by 1.29 eV, which makes the least direct gap 7.32 eV, as in HSE06. That is also its band gap.", "The transition across r²SCAN+rVV10's least direct gap, at Γ, is forbidden or nearly so: its Kane energy 2|p|²/m is under 0.01 eV. The first transition at that point whose mean Kane energy is 1 eV or more lies 1.15 eV higher.", "Direct absorption that is under 1 per μm, but can still matter in a thick piece, begins at the least direct gap of 7.32 eV.", "Some polarisation reaches 1 per μm at 7.60 eV, and at 8.32 eV all of them do, a spread of 0.72 eV. The first polarisation lies along b and the last nearly perpendicular to the ab plane, 90° apart.", "Up to 14 eV, the mean ε₂, smoothed, has a peak of 2.1 at 11.5 eV."]}, "run_times": {"this_property": ["HSE06 single point with band energies (62 atoms, 15 k-points, bands at 6 k-points): 58 s on 16 vCPUs (AMD EPYC).", "r²SCAN+rVV10 single point with independent-particle optics, 2 runs (62 atoms, 32 k-points): 35 s (1 k-point for the optics, 104 empty bands) and 8.7 min (149 empty bands) on 16 vCPUs (AMD EPYC).", "Together these used 2.7 vCPU-hours."]}}